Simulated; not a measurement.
{"material": "I4/mmm TiGa₃(001) on P6/mmm TaB₂(0001)", "family": "joints between two conductors", "design": {"substrate": "TaB2", "film": "TiGa3", "fit": 1}, "method": "One abrupt interface between two stoichiometric slabs in vacuum, at 0 K, with the film strained to the substrate. Indices are on the axes of each space group's standard setting. Each crystal was relaxed beforehand in r²SCAN+rVV10 in VASP. The learned potential PET-MAD ranked its faces and endings, and with D3 chose the arrangement, and but for magnetic metals and some other magnets set the film's thinning and inner displacements and each slab's far face, which DFT holds as they are. r²SCAN+rVV10 in our DFT code (PAW, 480 eV, dipole correction) relaxed up to 6 Å on each side of the interface, and the same atoms of each slab alone, for up to three pairs of endings. The values are those of the pair with the highest work of separation less the cost of its two cuts, which is the potential's less what the bare slabs gain in DFT.", "check_against_measurements": {"summary": "The works were compared with published values for 30 pairs. The 6 pairs of solid elements, whose values rest on estimated surface energies, were 0.27 J/m² off (root mean square), but the 24 of a metal on a carbide, nitride or boride, mostly measured as liquid drops and then raised by 28% (the median by which the solid metals' calculated surface energies exceed their liquids' measured surface tensions), were 1.3 J/m² too high on average, and their differences hardly beat predicting none (1.15 against 1.26 J/m²). The work functions of 41 faces, nearly all of elements, were 0.31 eV off, and 0.11 eV too low on average. Works between other compounds, and the distance, are unchecked. About a fifth of the library was added after this comparison: most of its magnets, ordered alloys and semimetals, every crystal of over 24 atoms, and those with Pr, Nd or a noble gas.", "properties": {"work of separation": {"bar": "missed, with an error in a change of 1.18 J/m², against a bar of 0.45 and 1.44 for predicting no change", "least_change_taken_as_resolved": "1.45 J/m²"}, "contact potential": {"bar": "missed, with an error in a change of 0.41 eV, against a bar of 0.30 and 0.82 for predicting no change", "least_change_taken_as_resolved": "0.45 eV"}}}, "warnings": ["Nothing tests how far the two crystals would react in time, or whether this interface could be grown. Other faces, endings or oxygen contents can give very different values."], "substrate": {"formula": "TaB2", "space_group": "P6/mmm", "lattice_lengths_A": [3.082, 3.082, 3.31], "face": "(0001)", "cells_in_the_ending": 1, "outer_planes_before_relaxing": "Ta, B₂ at 1.7 Å", "on_the_relaxed_bare_face": "each element's outermost atom lies at a depth of 0.0 Å for Ta and 1.5 Å for B", "bare_work_function_eV": 4.91}, "film": {"formula": "TiGa3", "space_group": "I4/mmm", "lattice_lengths_A": [3.751, 3.751, 8.709], "face": "(001)", "cells_in_the_ending": 1, "outer_planes_before_relaxing": "TiGa, Ga₂ at 2.2 Å", "on_the_relaxed_bare_face": "each element's outermost atom lies at a depth of 0.0 Å for Ga and 0.4 Å for Ti", "note": "The lattice lengths are the unstrained crystal's, and the bare levels the strained film's.", "bare_work_function_eV": 4.4}, "fit": "3 cells of TiGa₃(001) on 5 of TaB₂(0001), with [110] along [1-100], in 41.1 Å² and 96 atoms; the film is strained by +0.6% and −3.2% in the plane and +0.9% along its normal", "values": {"work_of_separation_J_per_m2": 4.68, "shortest_distance_across_A": 2.63, "contact_potential_eV": -0.5}, "standard_errors": {}, "definitions": {"work_of_separation_J_per_m2": "The energy to part the interface into two relaxed slabs, with the film still strained.", "shortest_distance_across_A": "The shortest distance between an atom of the substrate and one of the film.", "contact_potential_eV": "The film's work function less the substrate's, on the bare faces that join."}, "search": ["the learned potential PET-MAD, with D3's dispersion, relaxed 32 placings of 4 pairs of endings, and has a work of separation of 4.82 J/m² for this one", "TaB₂ ends, before relaxing and in one cell of its face, in Ta, B₂ at 1.7 Å", "TiGa₃ ends, before relaxing and in one cell of its face, in TiGa, Ga₂ at 2.2 Å"], "other_endings": ["in the same DFT with TiGa₃ ending in Ga₂, TiGa at 2.2 Å, which ranks 0.30 J/m² behind: contact potential −0.35 eV and work of separation 4.39 J/m², with a bare work function of 4.56 eV for TiGa₃ and Ga–Ta nearest across (its joined cell's furthest atom, of Ta, moved 0.15 Å)", "in the same DFT with TaB₂ ending in B₂, Ta at 1.7 Å, which ranks 1.19 J/m² behind: contact potential −1.90 eV and work of separation 3.59 J/m², with a bare work function of 6.31 eV for TaB₂ and Ti–B nearest across (its joined cell's furthest atom, of Ti, moved 0.78 Å)"], "bonding": "shortest distance across 2.63 Å (Ga–Ta, the film's atom first); contacts within 1.17 times their covalent radii and 0.7 Å of both atoms' shortest: Ga–Ta 19.5 per nm² at 2.63–3.04 Å, Ti–Ta 19.5 per nm² at 2.80–3.33 Å", "structure": {"cell_A": [[0.0, 5.338, 0.0], [-7.705, -2.669, 0.0], [0.0, 0.0, 38.4]], "symbols": "B B Ta B B Ta B B Ta B B Ta B B Ta B B Ta B B Ta B B Ta B B Ta B B Ta B B Ta B B Ta B B Ta B B Ta B B Ta B B Ta B B Ta B B Ta B B Ta B B Ta Ga Ga Ti Ga Ga Ga Ti Ga Ga Ga Ti Ga Ga Ga Ti Ga Ga Ga Ti Ga Ga Ga Ti Ga Ga Ga Ti Ga Ga Ga Ti Ga Ga Ga Ti Ga", "substrate_atoms": 60, "positions_from_the_learned_potential_A": [[-6.16, 1.78, 6.86], [-4.62, 0.89, 6.86], [-6.16, -0.0, 8.48], [-6.16, 1.78, 10.12], [-4.62, 0.89, 10.12], [-6.16, 0.0, 11.76], [-6.16, 1.78, 13.42], [-4.62, 0.89, 13.42], [-6.17, 0.0, 15.06], [-6.16, 1.78, 16.71], [-4.63, 0.9, 16.71], [-6.21, -0.02, 18.26], [-3.08, 1.78, 6.86], [-1.54, 0.89, 6.86], [-3.08, -0.0, 8.48], [-3.08, 1.78, 10.12], [-1.54, 0.89, 10.12], [-3.08, 0.0, 11.76], [-3.08, 1.78, 13.42], [-1.54, 0.89, 13.42], [-3.08, 0.0, 15.07], [-3.08, 1.78, 16.7], [-1.54, 0.89, 16.72], [-3.11, 0.01, 18.27], [-4.62, -0.89, 6.86], [-3.08, 3.56, 6.86], [-4.62, 2.67, 8.48], [-4.62, -0.89, 10.12], [-3.08, 3.56, 10.12], [-4.62, 2.67, 11.76], [-4.62, -0.89, 13.42], [-3.08, 3.56, 13.42], [-4.62, 2.67, 15.06], [-4.63, -0.89, 16.7], [-3.08, 3.57, 16.7], [-4.58, 2.69, 18.26], [-7.7, -0.89, 6.86], [-6.16, -1.78, 6.86], [-7.7, 2.67, 8.48], [-0.0, 1.78, 10.12], [-6.16, -1.78, 10.12], [0.0, 0.0, 11.76], [0.0, 1.78, 13.42], [-6.16, -1.78, 13.42], [-0.0, 5.34, 15.07], [-0.01, 1.77, 16.7], [-6.16, -1.78, 16.7], [-7.67, 2.66, 18.27], [-1.54, 4.45, 6.86], [-7.7, 0.89, 6.86], [-1.54, 2.67, 8.48], [-1.54, 4.45, 10.12], [-0.0, 3.56, 10.12], [-1.54, 2.67, 11.76], [-1.54, 4.45, 13.42], [0.0, 3.56, 13.42], [-1.54, 2.67, 15.06], [-1.54, 4.45, 16.72], [-0.01, 3.56, 16.7], [-1.54, 2.67, 18.28], [-6.68, 0.01, 31.54], [-1.54, 2.68, 31.54], [-0.26, 4.01, 29.27], [-0.25, 1.34, 29.41], [-1.54, 2.68, 27.16], [-6.67, 0.01, 27.16], [-0.25, 1.33, 24.99], [-0.25, 4.0, 24.95], [-6.68, -0.07, 22.8], [-1.53, 2.67, 22.8], [-0.3, 4.06, 20.69], [-0.22, 1.46, 20.45], [-4.11, 2.68, 31.54], [-6.67, 2.68, 31.54], [-5.39, -1.33, 29.27], [-5.39, 1.34, 29.41], [-6.67, 2.68, 27.16], [-4.1, 2.68, 27.16], [-5.39, 1.34, 24.99], [-5.39, -1.33, 24.97], [-4.09, 2.76, 22.8], [-6.65, 2.6, 22.78], [-5.39, -1.33, 20.66], [-5.4, 1.34, 20.44], [-1.54, 0.01, 31.54], [-4.1, 0.01, 31.54], [-2.82, 1.34, 29.27], [-2.82, 4.01, 29.41], [-4.1, 0.01, 27.16], [-1.53, 0.01, 27.16], [-2.82, 4.02, 24.99], [-2.82, 1.35, 24.95], [-1.53, 0.01, 22.81], [-4.12, 0.08, 22.78], [-2.78, 1.29, 20.68], [-2.86, 3.88, 20.45]], "relaxed_positions_A": [[-6.16, 1.78, 6.86], [-4.62, 0.89, 6.86], [-6.16, -0.0, 8.48], [-6.16, 1.78, 10.12], [-4.62, 0.89, 10.12], [-6.16, 0.0, 11.76], [-6.16, 1.78, 13.42], [-4.62, 0.89, 13.42], [-6.17, 0.0, 15.06], [-6.16, 1.78, 16.73], [-4.63, 0.89, 16.73], [-6.2, -0.01, 18.29], [-3.08, 1.78, 6.86], [-1.54, 0.89, 6.86], [-3.08, -0.0, 8.48], [-3.08, 1.78, 10.12], [-1.54, 0.89, 10.12], [-3.08, 0.0, 11.76], [-3.08, 1.78, 13.42], [-1.54, 0.89, 13.42], [-3.08, 0.0, 15.05], [-3.08, 1.78, 16.72], [-1.54, 0.89, 16.73], [-3.11, 0.01, 18.28], [-4.62, -0.89, 6.86], [-3.08, 3.56, 6.86], [-4.62, 2.67, 8.48], [-4.62, -0.89, 10.12], [-3.08, 3.56, 10.12], [-4.62, 2.67, 11.76], [-4.62, -0.89, 13.42], [-3.08, 3.56, 13.42], [-4.62, 2.67, 15.06], [-4.63, -0.89, 16.73], [-3.08, 3.57, 16.72], [-4.58, 2.68, 18.29], [-7.7, -0.89, 6.86], [-6.16, -1.78, 6.86], [-7.7, 2.67, 8.48], [-0.0, 1.78, 10.12], [-6.16, -1.78, 10.12], [0.0, 0.0, 11.76], [0.0, 1.78, 13.42], [-6.16, -1.78, 13.42], [0.0, 5.34, 15.05], [-0.0, 1.77, 16.72], [-6.16, -1.78, 16.73], [-7.68, 2.66, 18.28], [-1.54, 4.45, 6.86], [-7.7, 0.89, 6.86], [-1.54, 2.67, 8.48], [-1.54, 4.45, 10.12], [-0.0, 3.56, 10.12], [-1.54, 2.67, 11.76], [-1.54, 4.45, 13.42], [0.0, 3.56, 13.42], [-1.54, 2.67, 15.05], [-1.54, 4.45, 16.73], [-0.0, 3.56, 16.72], [-1.54, 2.67, 18.3], [-6.68, 0.01, 31.65], [-1.54, 2.67, 31.65], [-0.26, 4.0, 29.38], [-0.26, 1.34, 29.52], [-1.54, 2.67, 27.27], [-6.67, 0.0, 27.27], [-0.25, 1.32, 25.08], [-0.25, 4.0, 25.04], [-6.69, -0.07, 22.88], [-1.54, 2.67, 22.9], [-0.3, 4.02, 20.74], [-0.22, 1.43, 20.47], [-4.11, 2.68, 31.65], [-6.68, 2.67, 31.65], [-5.39, -1.33, 29.38], [-5.39, 1.34, 29.52], [-6.67, 2.67, 27.27], [-4.11, 2.67, 27.27], [-5.39, 1.34, 25.08], [-5.39, -1.33, 25.05], [-4.09, 2.75, 22.88], [-6.66, 2.59, 22.85], [-5.39, -1.33, 20.73], [-5.39, 1.34, 20.5], [-1.54, 0.01, 31.65], [-4.11, 0.0, 31.65], [-2.83, 1.33, 29.38], [-2.83, 4.0, 29.52], [-4.11, 0.0, 27.27], [-1.54, 0.0, 27.27], [-2.82, 4.02, 25.08], [-2.82, 1.35, 25.04], [-1.54, 0.0, 22.85], [-4.13, 0.08, 22.85], [-2.78, 1.32, 20.74], [-2.86, 3.91, 20.47]], "largest_force_eV_per_A": 0.011}, "run_times": ["structure search with the learned potential PET-MAD and D3 (96 atoms): 123 s on 16 vCPUs (AMD EPYC).", "r²SCAN+rVV10 relaxation of a slab in our DFT code, 7 runs (36 to 96 atoms): 42 to 202 s each on 16 vCPUs (AMD EPYC, Intel Xeon).", "r²SCAN+rVV10 single point of a slab in our DFT code, 7 runs (36 to 96 atoms): 47 to 171 s each on 16 vCPUs (AMD EPYC, Intel Xeon)."]}